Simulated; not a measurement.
{"formula": "BaAl2Sb2O7", "space_group": "R32", "property": "electronic permittivity and Born charges", "method": {"name": "HSE06 perturbation theory, with the ions held, on the structure from r²SCAN", "program": "dft", "known_error": "In our tests of HSE06 on 19 crystals without moments, the electronic permittivity was typically 2% from the measured one, and at worst 35% too low."}, "notes": ["Those differ slightly, which adds to the error of any difference between the runs, and can by itself fail a check.", "The indices and the reflectance, at normal incidence, hold well below the gap and above the vibrations, and the polarisability is by Clausius and Mossotti's relation. A single permittivity is a mean over directions, and the single index and the reflectance follow from the mean electronic permittivity. The principal indices are listed lowest first, and the birefringence is their spread.", "Tensors have x along a and y in the plane of a and b, and a Born tensor is that of the atom at its site's listed position, with a row for each direction of the field. An element's sites are numbered in the structure's order.", "The structure's stability wasn't tested in HSE06.", "The values leave out spin–orbit coupling.", "The remaining notes are on the crystal's structure and ground state.", "The gap in r²SCAN is typically 20 to 30% too narrow, by our tests."], "caution": "Some of these results are doubtful; see the notes after them.", "values": {"electronic_permittivity": 3.14, "refractive_index": 1.77, "principal_refractive_indices": [1.701, 1.808, 1.808], "birefringence": 0.107, "reflectance_below_the_gap": 0.078, "electronic_polarisability_Å3_per_formula_unit": 20.6, "electronic_permittivity_tensor": [[3.27, 0, 0], [0, 3.27, 0], [0, 0, 2.89]], "born_charges_e": [{"site": "Ba", "mean": 2.77, "tensor": [[2.6, 0, 0], [0, 2.6, 0], [0, 0, 3.11]]}, {"site": "Al", "mean": 2.64, "tensor": [[2.9, -0.27, 0], [0.27, 2.9, 0], [0, 0, 2.12]]}, {"site": "Sb", "mean": 2.61, "tensor": [[2.85, -0.01, 0], [0.01, 2.85, 0], [0, 0, 2.15]]}, {"site": "O1", "mean": -1.96, "tensor": [[-1.83, 0, 0], [0, -1.83, 0], [0, 0, -2.22]]}, {"site": "O2", "mean": -1.89, "tensor": [[-2.2, -0.59, 0.32], [-0.71, -1.89, 0.65], [0.02, 0.41, -1.57]]}]}, "structure": {"cell": {"a": 5.461, "c": 24.014}, "sites": [["Ba", "3a", 0, 0, 0], ["Al", "6c", 0, 0, 0.4286], ["Sb", "6c", 0, 0, 0.2205], ["O", "3b", 0, 0, 0.5], ["O", "18f", -0.0001, 0.5899, 0.0691]], "relaxed_in": "r²SCAN", "starting_structure": "a calculated one from the Materials Project"}, "ground_state": {"method": "r²SCAN", "program": "dft", "energy_above_hull_meV_per_atom": 2, "magnetic_order": "none"}, "notes_on_the_results": {"notes": ["The field's k-mesh was a little too coarse. So HSE06's response is corrected by two thirds of the change that r²SCAN shows from that mesh to a converged one, since HSE06's electronic permittivity changed by about that share in our tests. Uncorrected, the mean electronic permittivity is 3.13."]}, "run_times": {"this_property": ["HSE06 single point (12 atoms, 16 k-points): 9 s on 16 vCPUs (AMD EPYC).", "HSE06 DFPT permittivity and Born charges with their ground state (12 atoms, 16 k-points): 3.0 min on 16 vCPUs (AMD EPYC).", "r²SCAN DFPT permittivity and Born charges with their ground state (12 atoms, 16 k-points): 35 s on 4 vCPUs (AMD EPYC).", "r²SCAN DFPT permittivity and Born charges with their ground state (12 atoms, 49 k-points, 49-point k-mesh for the density and further k-points of its own for the field's response): 13 s on 16 vCPUs (Intel Xeon).", "Together these used 55 vCPU-minutes."]}}